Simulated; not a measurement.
{"formula": "Y2O3", "space_group": "Ia-3", "property": "point defect", "of": {"defect": "Mn on Y's site", "site": ["Y", "8a", 0, 0, 0]}, "method": {"name": "r²SCAN supercell at one k-point, searched from several starting structures in PBEsol, relaxed in VASP, given its energies by single points in our DFT code, corrected for its size, and set against HSE06's band edges, with VASP's changes of energy in a larger supercell of 160 atoms", "program": "VASP 6.6.1 for the supercells' structures, with our DFT code for their energies, our DFT code for the band edges and the permittivity, our DFT code for the search for higher spins, and pydefect 0.10.1 for the correction", "known_error": "Twenty-nine levels of Ti to Cu, nearly all in tetrahedral semiconductors, were 0.2 eV from measured ones on average, but both in gaps of over 3.5 eV were 0.8 too high; formation energies were 0.5 eV off for Schottky and Frenkel pairs, nearly all in halides, and a like calculation of neutral oxygen vacancies was 0.8 eV off; those tests had no larger supercell. All those tests but the oxygen vacancies' had VASP's energies for the supercells, and not our DFT code's. For those energies the cells weren't relaxed again in our DFT code, which would usually change the energies only slightly. A capture's relaxation and emission peak are more sensitive to that."}, "notes": ["Where Mn has a partly filled d or f shell, its levels are less sure, since r²SCAN misplaces such a shell.", "The remaining notes are on the crystal's structure and ground state.", "The gap in r²SCAN is typically 20 to 30% too narrow, by our tests."], "caution": "The crystal's structure or ground state is in some doubt; see the notes after the results.", "values": {"host_band_gap_eV": 5.65, "stable_charges": null, "transition_levels": [{"charges": "+1/0", "above_valence_band_eV": 2.53, "below_conduction_band_eV": 3.12}, {"charges": "0/-1", "above_valence_band_eV": 3.11, "below_conduction_band_eV": 2.55}], "formation_energy_with_fermi_level_at_valence_band_top_eV": {"+1": -1.19, "0": 1.34, "-1": 4.45, "-2": 10.11}, "formation_energy_with_fermi_level_in_mid_gap_eV": 1.34, "growth_for_these_energies": {"favours_the_defect": "most", "chemical_potentials_from_elements_at_0_K_eV": {"Mn": -1.93, "Y": -6.12}, "in_equilibrium_with": ["solid YMnO₃ from the Materials Project"]}, "unpaired_electrons": {"+1": 3, "0": 4, "-1": 5}, "capture_of_a_carrier": {"charge_before": -1, "captures": "hole", "zero_phonon_line_eV": 3.11, "relaxation_energy_eV": null, "mean_phonon_energy_meV": null, "huang_rhys_factor": null, "classical_barrier_to_nonradiative_capture_eV": null, "emission_peak_if_radiative_eV": null, "emission_width_at_300_K_eV": null}}, "structure": {"cell": {"a": 10.61}, "sites": [["Y", "8a", 0, 0, 0], ["Y", "24d", 0.2826, 0, 0.25], ["O", "48e", 0.0983, 0.1408, 0.6299]], "relaxed_in": "r²SCAN", "starting_structure": "a measured one from the Crystallography Open Database"}, "ground_state": {"method": "r²SCAN", "program": "our DFT code", "energy_above_hull_meV_per_atom": 0, "magnetic_order": "none"}, "notes_on_the_results": {"notes": ["Charges from +4 to −2 were calculated, in a supercell of 80 atoms whose images lie 10.6 Å apart. There, at one mean-value k-point, away from Γ, VASP relaxed 84 defect structures with PBEsol, and then, with r²SCAN, the best at each charge that the defect held. A relaxation stops, often at its first step in the second functional, once it is predicted to gain under 4 meV more in the first or 8 meV in the second, and that gain is counted. One that runs out of steps may have up to 50 meV left. The size correction (after Kumagai and Oba) uses a static permittivity of 12.8. Each of two sites of Y had its own search through the charges. The numbers here are for the site Y1, on which the defect costs least in r²SCAN, to within 0.05 eV, at a charge of 0.", "Aligned by the mean electrostatic potential, HSE06's valence-band top lies 0.74 eV below r²SCAN's, and its conduction-band bottom 0.24 eV above r²SCAN's, whose gap is 4.67 eV with the supercell's settings. Unless it is said below, a deep level stays put while those edges move, so its depth changes by that edge's shift.", "The formation energies and levels are from single points in our DFT code with r²SCAN, at the same k-point, on the structures that VASP relaxed: the perfect cell's and the defect's at charges of +4, +2, +1, 0, −1 and −2. The elements' energies are our DFT code's too, as the chemical potentials are. The structures, the spins, the orbitals that decide which states count, the changes in the larger supercell and the relaxation that follows a capture are VASP's. So are r²SCAN's own gap and band edges above, and the energy by which the perfect crystal traps a carrier, which therefore compares only roughly with the energies here. Any other structure's energy is VASP's, plus the two codes' difference at the nearest of those charges.", "With r²SCAN, VASP also relaxed the states that are stable or nearly so in a larger supercell, of 160 atoms whose images lie 15.0 Å apart, and corrected them likewise. That changed their energies by −0.04 eV at +2, −0.01 eV at +1, −0.05 eV at 0, +0.01 eV at −1 and −0.02 eV at −2. The results include those changes, while the structures, the relaxation that follows a capture and any other state's energy are the first cell's. Counting from the valence-band top, the first cell alone gave (+1/0) at 2.58 eV; (0/−1) at 3.04 eV.", "At a charge of +1, with three unpaired electrons and 96% of the atoms' spin on one Mn, it has 6 O at 2.00 Å, where Y had 6 O at 2.28 Å. At a charge of 0, with four unpaired electrons and 96% of the atoms' spin on one Mn, it has 6 O at 1.98 to 2.26 Å, where Y had 6 O at 2.28 Å. At a charge of −1, with five unpaired electrons and 96% of the atoms' spin on one Mn, it has 6 O at 2.29 Å, where Y had 6 O at 2.28 Å.", "Where a closed shell's last filled and first empty orbitals lay close in energy and were at least partly localised, our DFT code relaxed it in r²SCAN both without spin and as a triplet, in the first supercell. For the charge of +4, where they lay 0.19 eV apart, the triplet puts a hole into the valence band, and so isn't counted as a state of the defect; its total energy is 0.93 eV lower than the closed shell's. With the true, wider gap the defect might hold such a triplet, so the spin at +4 is unsure in r²SCAN. The spins' order may differ in the larger supercell, where they weren't compared. No state with opposed spins and no net moment was sought.", "At a charge of −1 the defect can capture a hole from the valence-band top, which frees 3.11 eV. The energy that the atoms then give to phonons is uncertain, since before they move the captured carrier may lie partly in a band, so it isn't given, and nor is what follows from it. Any error in HSE06's gap passes into these energies. Transitions within Mn's own d or f shells weren't calculated. The hole is taken from its band's edge, though by this method it first traps itself in this crystal, by 0.51 eV, which would lower the zero-phonon line by as much.", "The levels on the other site are only for information, and are from r²SCAN's energies in the first supercell, counted from HSE06's valence-band top. On Y2 it costs 0.08 eV more in mid-gap, and has (+3/+2) at 0.35 eV; (+2/+1) at 0.71 eV; (+1/0) at 2.21 eV; (0/−1) at 3.00 eV; (−1/−2) at 5.45 eV.", "This method gives each carrier all of its band edge's move from r²SCAN to HSE06, or none of it, though a carrier may really take a part. Carriers that several atoms near the defect share, or that spread widely only in the larger supercell, are given none, which may leave the calculated state too low at a charge of +4. Carriers in a wide orbital are given all of it, which raises the calculated state by 0.7 eV at a charge of +2, and may be too much. So the energy at a charge of +4 or +2 turns on that, and isn't settled. That leaves the list of stable charges unsettled.", "These numbers aren't settled, and are only for information. The charges that came out stable are +1, 0 and −1. With the Fermi level at the valence-band top, the formation energy came out at −0.78 eV at a charge of +4 and −0.97 eV at +2.", "O₂ is taken as no richer than at 1000 K and 1 bar, and all else is at 0 K. With the Fermi level less than 1.19 eV above the valence-band top, or less than 1.20 eV below the conduction-band bottom, its energy is below zero, so it would form until it had pushed the Fermi level back.", "Places off the site weren't searched at a charge of +4, and so small an ion may lie lower at one. Only the nearest neighbours are listed, so longer bonds may be left out. An element's sites are numbered in the order in which the structure lists them. HSE06 often makes so wide a gap too narrow, by a few tenths of an eV or, in the widest, by over 2 eV, so levels may lie further from one edge or both than is given, and one just inside the true gap may be missed. The edges' error also passes into the formation energies of charged states, and of those with a shallow or localised carrier.", "The remaining notes are on the crystal's structure and ground state.", "Only estimates put some other structures of this formula higher, so one may still be lower. They rest partly on a stored DFT result in ABINIT's r²SCAN, shifted by a fit to the scale of our DFT code's r²SCAN, and partly on structures that a learned potential relaxed, and DFT didn't."]}, "run_times": {"this_property": ["Our DFT code, r²SCAN single point, 8 runs: from 10 s (80 atoms, 1 k-point) to 2.0 min (80 atoms, 1 k-point, spin-polarised, charged cell) on 4 vCPUs (Intel Xeon), summing to 7.0 min.", "Our DFT code, HSE06 single point with band energies (40 atoms, 2×2×2 k-mesh, bands at 2 k-points): 1.7 min on 16 vCPUs (AMD EPYC).", "Our DFT code, r²SCAN single point with band energies (40 atoms, 32 k-points, bands at 4 k-points): 79 s on 4 vCPUs (AMD EPYC 7R43).", "Our DFT code, r²SCAN DFPT Γ-point phonons, permittivity and Born charges with their ground state (40 atoms, 3×3×3 k-mesh, further k-points of its own for the field's response): 6 s on one H100 GPU.", "pydefect, finite-size charge corrections, 87 runs: 2 to 4 s each on 4 vCPUs, summing to 3.7 min.", "Our DFT code, r²SCAN relaxation of a supercell's atoms, to compare its spins, 2 runs (80 atoms, 1 k-point): 73 s (2 steps) and 6.6 min (spin-polarised, 7 steps) on 4 vCPUs (Intel Xeon).", "Its runs, timed or not, include those on the perfect crystal, and any on an element, but not those behind its hull of competing phases."]}}